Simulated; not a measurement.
{"formula": "Ti2V2Ni", "space_group": "I4/mmm", "property": "magnetic ground state among collinear orders", "method": {"name": "r²SCAN", "program": "dft", "known_error": "On metals of V to Ni other than oxides and halides in our tests, it told rightly whether a magnet has a net moment or is an antiferromagnet in 82 of 96, made strong magnets' net moments 14% too large on average, and gave moments to 13 of 22 that have no magnetic order. Its competing phases and elements may have used one too. Put on one zero, their energies agreed within 0.13 meV per atom in nine of ten, but about one magnetic run in fifty ended in another state."}, "notes": ["The moments are spins alone, and a site's is that within a sphere whose radius is about 0.4 of its atom's shortest bond.", "Plain r²SCAN's moments in the antiferromagnetic metals that we tested were about right where the measured ones are large, but 1 to 2 μB too high where those are about 2 μB or less. Plain r²SCAN also gives moments, small or large, to many metals that have no magnetic order."], "caution": "Some of these results are doubtful; see the notes after them.", "values": {"magnetic_order": "antiferromagnetic", "kind_of_order_is_decided_in_this_method": false, "net_moment_μB_per_formula_unit": 0.0, "site_moments_μB": {"Ti": [0.14, -0.14], "V": [0.75, -0.75]}, "list_of_orders": [{"order": "the ground state's order (spins opposed in half of the V–V pairs at 2.53 Å and all at 6.20 Å)", "energy_meV_per_magnetic_atom": -0.2}, {"order": "no moments", "energy_meV_per_magnetic_atom": 0}]}, "structure": {"cell": {"a": 3.049, "c": 15.095}, "sites": [["Ti", "4e", 0, 0, 0.4016], ["V", "4e", 0, 0, 0.2044], ["Ni", "2a", 0, 0, 0]], "relaxed_in": "r²SCAN", "starting_structure": "a calculated one from the Alexandria database"}, "ground_state": {"method": "r²SCAN", "program": "dft", "energy_above_hull_meV_per_atom": 0}, "notes_on_the_results": {"notes": ["By their coarse meshes of k-points, the list's energies can be several meV off.", "The magnetic order is undecided, since the lowest states are too close to rank with confidence. The values are for one of them. Spins are opposed in half of the V–V pairs at 2.56 Å and in all at 3.05 Å. DFT often gives a metal weak moments that the real one lacks, so this one's may not be real.", "This is the lowest state found from 11 collinear starts. The list's distances and energies, per V, are from rougher runs with fewer k-points, on the structure relaxed from parallel spins. With the two compared states relaxed and with the full k-points, this state lies 1.8 meV per V below the state without moments.", "In its magnetic order, a distortion strains the crystal by up to 1.0%, which is averaged out in the structure that is given."]}}